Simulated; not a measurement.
{"formula": "Sr2MgRh2", "space_group": "P4/mbm", "property": "plasma frequency and Fermi velocity", "method": {"name": "r²SCAN", "program": "The DFT code and BoltzTraP2 26.3.1", "known_error": "In our tests on 28 metals, its plasma frequencies missed the measured ones by 13% in the median and were mostly too high, most of all in the magnets Fe and FeSn, at 1.7 and 2.6 times the measured."}, "notes": ["BoltzTraP2 interpolated the bands from 1455 irreducible k-points. The sums over the Fermi surface are at 300 K, without spin–orbit coupling. The plasma frequency is Drude's, unscreened. All electrons are taken to have one mean free path λ, which isn't calculated. Correlations that make electrons heavier are left out."], "values": {"plasma_frequency_eV": 2.15, "rms_fermi_velocity_1e5_m_per_s": 3.86, "resistivity_times_mean_free_path_1e-16_ohm_m2": 46.5, "lowest_plasma_frequency_eV": 1.73, "highest_plasma_frequency_eV": 2.33, "resistivity_times_mean_free_path_along_best_axis_1e-16_ohm_m2": 41.0, "resistivity_times_mean_free_path_along_worst_axis_1e-16_ohm_m2": 63.6}, "structure": {"cell": {"a": 7.219, "c": 4.611}, "sites": [["Sr", "4g", 0.1727, 0.6727, 0], ["Mg", "2b", 0, 0, 0.5], ["Rh", "4h", 0.3728, 0.8728, 0.5]], "relaxed_in": "r²SCAN", "starting_structure": "a calculated one from the Alexandria database"}, "ground_state": {"method": "r²SCAN", "program": "dft", "energy_above_hull_meV_per_atom": 91, "magnetic_order": "none"}, "notes_on_the_results": {"notes": ["The plasma frequency is 2.33 eV in the ab plane and 1.73 along c, with a root mean square of 2.15. On their own k-mesh, these sums have 0.28 states per eV and atom at the Fermi level.", "The resistivity times λ is 41.0 × 10⁻¹⁶ Ω m² in the ab plane and 63.6 along c, with a harmonic mean of 46.5.", "The remaining notes are on the crystal's structure and ground state.", "Another structure of this formula, one from Alexandria in space group Immm, lies 82 meV per atom below the crystal."]}, "run_times": {"this_property": ["r²SCAN single point with band energies (10 atoms, 180 k-points, bands at 42 k-points): 25 s on 4 vCPUs (Intel Xeon).", "r²SCAN single point with band energies, 9 runs (10 atoms, 180 k-points): from 11 s (bands at 225 k-points) to 27 s (bands at 320 k-points) on 16 vCPUs (Intel Xeon), summing to 2.7 min.", "BoltzTraP2, band interpolation and Boltzmann transport, 5 runs (10 atoms): from 4 s (6 bands, 42 irreducible k-points) to 20 s (8 bands, 1,455 irreducible k-points) on 4 vCPUs (AMD EPYC), summing to 39 s.", "Together these used 47 vCPU-minutes."]}}